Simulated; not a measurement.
{"formula": "BaEr2NiO5", "space_group": "Immm", "property": "lattice thermal conductivity", "of": {"temperature_K": 600}, "method": {"name": "the phonons' Boltzmann equation with three-phonon, four-phonon and isotope scattering but none by spins, and wave-like tunnelling between branches, on forces from r²SCAN+U", "program": "Our DFT code, phono3py 4.13 and FourPhonon 1.3, with our own scripts for the force constants", "known_error": "In our tests near 300 K, some in PBEsol, crystals that were too anharmonic for this method or had imaginary modes came out at 0.3 to 4 times the measured value."}, "notes": ["Wavevectors q are in the reciprocal axes of the conventional cell.", "Our tests of these vibrations against measurement had no crystal with a partly filled 4f shell in the core.", "The remaining notes are on the crystal's structure and ground state.", "Er is calculated as trivalent, with its 4f electrons held in the core, so their moment and levels are left out. Its PAW file is pslibrary's, regenerated with an added f projector that was set by agreement with VASP.", "In our tests on oxides of divalent Mn or Ni, the gap in r²SCAN with a U was mostly too narrow, by up to 1.8 eV.", "r²SCAN+U can choose the wrong magnetic order, or give one to a crystal that really has none."], "caution": "Some of these results are doubtful; see the notes after them.", "structure": {"cell": {"a": 3.748, "b": 5.708, "c": 11.239}, "sites": [["Ba", "2a", 0, 0, 0], ["Er", "4j", 0.5, 0, 0.297], ["Ni", "2c", 0.5, 0.5, 0], ["O", "2d", 0.5, 0, 0.5], ["O", "8l", 0, 0.2395, 0.3491]], "relaxed_in": "r²SCAN+U (U = 2.4 eV on Ni)", "starting_structure": "a measured one from the Crystallography Open Database"}, "values": {"conductivity_W_per_m_K": null}, "ground_state": {"method": "r²SCAN+U", "program": "our DFT code", "energy_above_hull_meV_per_atom": 12, "magnetic_order_without_4f_moments": "antiferromagnetic"}, "notes_on_the_results": {"notes": ["The conductivity isn't settled, since at 600 K the calculated widths of its phonons are on average 10.4% of their frequencies, and we trust this perturbation theory only up to 8%. The fitted force constants give no imaginary phonon.", "The solution itself came to 1.98 W/(m K), as a mean over directions. That and the figures below may be far off, and count as no values. In our tests, crystals that were too anharmonic mostly came out at 0.4 to 0.9 times their measured conductivities, but CuI at 4 times. The force constants were fitted to the forces in 66 randomly displaced supercells, with Born charges found by perturbation theory in our DFT code with PBEsol+U, on the crystal as relaxed in that, with a U of 6.2 eV on Ni.", "By direction, the solution came to 2.16 W/(m K) along a, 2.08 along b and 1.69 along c.", "The forces are those of the antiferromagnetic state that was calculated, at 0 K. Its spins then have less symmetry than the crystal, so the fit averages the force constants over their domains, and misses the harmonic forces by 0.5%. Heat that the spins carry is left out, and so is their scattering of phonons. That scattering would lower the lattice's part, above all where the spins are disordered. In our test at 300 K, MnF₂, MnO and MnTe, and NiO and Fe₂O₃ with a U, came out at 0.7 to 1.4 times their measured conductivities, but Cr₂O₃ at 3.4 times.", "The heat capacity is 2.95 MJ/(m³ K). In displacements as large as classical thermal motion's, the cubic forces are 21% of the harmonic ones. The strongest bonds set that figure, which says little of a loosely held atom. Over all the modes, most of which carry little heat, the phonons' widths are on average 10.4% of their frequencies. Four-phonon collisions make 18% of the scattering of those that carry the heat.", "Half of the heat is carried by phonons below 67 cm⁻¹, and nine tenths below 305, in a spectrum that reaches 819 and whose widest gap runs from 619 to 774. Half is carried by free paths of over 4.4 nm, in modes that hold 1.4% of the heat capacity. Half is carried by phonons that are faster than 2.6 km/s, and half by those that live longer than 1.8 ps. These medians follow whichever modes still carry the heat, so more scattering can raise them.", "By frequency, in steps of 50 cm⁻¹ from zero, the shares of the heat are 38, 30, 10, 5, 4, 5, 3, 2 and 1%, with 4% above 450. By branch, counted from the lowest at each wavevector, the first 6 carry 20, 21, 18, 8, 1 and 2%, and the other 21 together 30%.", "These are the 8 modes with the largest shares of the heat on this mesh of 1,170 wavevectors, each with its number of equivalent wavevectors, its frequency, speed and lifetime, and their joint share: branch 3 at q = (0, 0, 1/5), ×2, 33 cm⁻¹, 5.5 km/s, 15 ps, 3.2%; branch 3 at q = (0, 1/9, 0), ×2, 38 cm⁻¹, 5.7 km/s, 12 ps, 3.0%; branch 2 at q = (1/13, 1/9, 1/5), ×8, 39 cm⁻¹, 3.3 km/s, 6.8 ps, 1.9%; branch 3 at q = (1/13, 0, 0), ×2, 40 cm⁻¹, 5.6 km/s, 6.8 ps, 1.8%; branch 2 at q = (1/13, 0, 0), ×2, 24 cm⁻¹, 3.4 km/s, 17 ps, 1.7%; branch 2 at q = (0, 0, 1/5), ×2, 21 cm⁻¹, 3.3 km/s, 22 ps, 1.7%; branch 3 at q = (0, 1/9, 1/5), ×4, 47 cm⁻¹, 5.2 km/s, 4.1 ps, 1.5%; branch 3 at q = (1/13, 0, 1/5), ×4, 53 cm⁻¹, 5.1 km/s, 4.1 ps, 1.5%. The modes nearest Γ also stand for the longer waves that the mesh misses, so their shares, and those of the lowest frequencies, depend on the mesh. The four-phonon rates are sampled at random, so the lifetime and share of a mode that is scattered mostly that way can be far off.", "It would be 18% higher without four-phonon scattering, the same with one isotope of each element, and 1% lower by relaxation times, which treat every collision as resisting the flow. Tunnelling between modes gives 31% of it, or 0.60 W/(m K), which is left out of the shares of the heat above. Our own correction for the longest sound waves, which phono3py's mesh samples poorly, gives 8% of the conductivity. In grains of 100 nm, whose walls scatter every phonon, it is 1.79 W/(m K), or 90% as much. That includes 0.60 W/(m K) of tunnelling, which was calculated again with the walls' scattering added to the modes' widths. Of the heat in those grains, tunnelling aside, half is carried below 77 cm⁻¹ and nine tenths below 328, and the lowest three branches carry 54%. With tunnelling, the conductivity within such a grain is 1.99 W/(m K) along a, 1.89 along b and 1.50 along c. Tunnelling isn't calculated again for the mean values without four-phonon scattering and with one isotope of each element, but is held at 0.60 W/(m K).", "By the fitted force constants, the lowest optical mode at Γ is 53 cm⁻¹, moving the atoms mostly along a, with 77% of its kinetic energy on Ba and 19% on Er; and the lowest mode of the waves that double the cell, at the zone-boundary point q = (0, 0, 1), is 44 cm⁻¹, moving the atoms mostly along a, with 98% of its kinetic energy on Ba. A mode can be low because its atoms are heavy, so these shares needn't show which atom is held most loosely.", "At 600 K its phonons are strongly damped. Heat then also shifts their frequencies, which is left out, and can change the value by a third or more. The 4f levels of Er, which scatter phonons and hold heat in a real crystal, are left out.", "A separate calculation of its harmonic spectrum, by frozen waves, found no imaginary mode at its own wavevectors."]}, "run_times": {"this_property": ["Drawing of randomly displaced supercells: 2 s on 4 vCPUs (AMD EPYC).", "Our DFT code, r²SCAN+U single point, 70 runs (spin-polarised): from 8 s (54 atoms, 4 k-points) to 58 s (72 atoms, 2×2×2 k-mesh) on 16 vCPUs, summing to 27 min.", "Our DFT code, PBEsol+U single point (18 atoms, 36 k-points, spin-polarised): 14 s on 4 vCPUs (AMD EPYC).", "Our DFT code, PBEsol+U single point (18 atoms, 180 k-points, spin-polarised): 22 s on 16 vCPUs (AMD EPYC).", "Our DFT code, PBEsol+U relaxation (18 atoms, 36 k-points, spin-polarised, 6 steps): 31 s on 16 vCPUs (AMD EPYC).", "Our DFT code, PBEsol+U single point with band energies, 2 runs (18 atoms, 180 k-points, spin-polarised): 19 s (bands at 20 k-points) and 26 s (bands at 89 k-points) on 16 vCPUs (AMD EPYC).", "Our DFT code, PBEsol+U DFPT permittivity and Born charges with their ground state (18 atoms, 4×4×4 k-mesh, 4×4×4 k-mesh for the field's response in a reduced basis, spin-polarised): 2.0 min on 16 vCPUs (AMD EPYC).", "phono3py and FourPhonon, phonon Boltzmann transport with three-phonon scattering and randomly sampled four-phonon processes, after a fit of force constants to given forces (9 atoms, 1,170 three-phonon q-points): 5.2 min on 16 vCPUs (AMD EPYC).", "Together these used 9.6 vCPU-hours."]}}